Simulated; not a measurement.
{"formula": "Hf5TaC6", "space_group": "C2/m", "property": "vacancy", "of": {"defect": "C vacancy", "site": ["C", "8j", 0.2459, 0.3361, 0.7461], "charge": 0}, "method": {"name": "r²SCAN supercell, relaxed in a fixed cell", "program": "dft", "known_error": "In 25 pure metals the vacancy's energy was 0.3 eV from the measured one on average and up to 1.1 eV off; no alloy or metallic compound was checked, and of magnetic compounds only two oxides, whose O vacancies were 0.3 and 0.9 eV too high."}, "notes": ["It is in a supercell of 72 atoms that repeats every 9.8 Å.", "In the compound the chemical potential of C is at most its element's, and wherever it is lower, the vacancy costs less by as much.", "An element's sites are numbered in the order in which the structure lists them.", "The values leave out spin–orbit coupling."], "values": {"formation_energy_with_its_atom_put_in_its_element_eV": 1.41, "the_same_with_no_atom_moved_eV": 2.06, "element_as": "graphite (space group P6_3/mmc)", "change_of_net_moment_muB": 0.0}, "structure": {"cell": {"a": 5.642, "b": 9.77, "c": 5.64, "beta": 109.48}, "sites": [["Hf", "2a", 0, 0, 0], ["Hf", "4g", 0, 0.333, 0], ["Hf", "4h", 0, 0.1665, 0.5], ["Ta", "2d", 0, 0.5, 0.5], ["C", "4i", 0.2545, 0, 0.7464], ["C", "8j", 0.2459, 0.3361, 0.7461]], "relaxed_in": "r²SCAN", "starting_structure": "a calculated one from the Alexandria database"}, "ground_state": {"method": "r²SCAN", "program": "dft", "energy_above_hull_meV_per_atom": 0, "magnetic_order": "none"}, "notes_on_the_results": {"notes": ["Of the sites that DFT relaxed, the cheapest is C2.", "Relaxing moves the nearest atoms: 1 Ta by 0.15 Å outwards; 5 Hf by 0.08 Å outwards on average.", "A learned potential (PET-OMat) gave DFT its first guesses, and found no other low minimum by pushing the atoms around this vacancy. Also relaxed: C1, 0.06 eV higher (its largest move is Ta's 0.15 Å)."]}, "run_times": {"this_property": ["The learned potential PET-OMat, relaxations of a supercell with a vacancy (71 atoms, 2 defect positions): 31 s on 16 vCPUs (AMD EPYC).", "r²SCAN relaxation in a fixed cell, 2 runs (3×3×3 k-mesh): 97 s (72 atoms, 4 steps) and 2.4 min (71 atoms, 5 steps) on 16 vCPUs.", "r²SCAN relaxation in a fixed cell (71 atoms, 3×3×3 k-mesh, 4 steps): 5 s on one H100 GPU.", "r²SCAN single point, 4 runs (71 atoms): from 2.6 min to 7.8 min (both of those: 3×3×3 k-mesh, spin-polarised) on 16 vCPUs (AMD EPYC), summing to 22 min.", "r²SCAN single point, 4 runs (71 atoms, 3×3×3 k-mesh): from 4 s to 8 s (spin-polarised) on one H100 GPU, summing to 23 s.", "r²SCAN single point, 2 runs (12 atoms): 11 s (162 k-points) and 3.1 min (1,080 k-points) on 4 vCPUs (AMD EPYC).", "Together these used 7.2 vCPU-hours and 28 s of an H100.", "Its runs, timed or not, include those on the perfect crystal, but not any shared ones behind its element's energy."]}}